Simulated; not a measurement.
{"material": "amorphous SiO₂/largely crystalline HfO₂ with an oxide layer of 75% Gd and 25% Th", "family": "dipole layers between amorphous silica and largely crystalline hafnia", "design": {"dopant": "Gd", "codopant": "Th", "share": 25}, "added_cations_1e14_per_cm2": {"Gd": 5.44, "Th": 1.81}, "method": "Learned potentials made this structure. NEP89 quenched the two films, and PET-MAD relaxed them, and then, with every mass set to 25 u, melted the middle of the stack at 5000 K, held it at 3200 K for 4.5 ps, cooled it to 1400 K in 9 ps and then to 100 K, and relaxed it. r²SCAN in VASP at 420 eV (PAW, Γ point, dipole correction) then relaxed it for up to 12 steps, towards 0.12 eV/Å. Atoms tagged 0 stayed where the potentials put them, and those tagged 2 moved as one body. A threshold shift is the vacuum step of a blank, which is the same stack with a layer of HfO₂, less this stack's. The learned potential is poor for open 4f shells, so it melted Y in place of Gd, and only the DFT relaxation tells the two apart. There Gd is trivalent, with its 4f electrons held in the core, so their levels are left out of the gap. Our DFT code has no PAW file of Eu, Gd or Yb with 4f in the core, so VASP calculated these cells. The undoped ones are our DFT code's.", "check_against_measurements": "This method missed its check: for six elements, differences between mean shifts were 0.32 V off, where 0.25 was allowed and predicting no change gives 0.44. That supports a large change's direction, and not its size. The other quantities are unchecked. Measured with Gd alone, in other stacks: about −0.35 V from a cap of unknown dose, though +0.11 V without the gate's silicon overlayer (Caraveo-Frescas et al., Applied Physics Letters, 2012). No measured shift was compared for Th.", "limits": "There is no silicon channel, gate metal or fixed charge, and the layer was put at the interface by hand. The potentials have no explicit long-range electrostatics. PET-MAD's energies favour large dipoles more than r²SCAN's do, so it probably exaggerates differences between layers. The slab's free faces can set its gap. The melt's height is fixed by an assumed volume for each oxide, which the added thickness mostly repeats.", "note": "This is one small glass. Its step scatters from glass to glass by 0.6 to 1.2 V, depending on the layer, so only the mean of many is a prediction. A state's shares are of its weight inside VASP's PAW spheres, and another division would give other shares.", "zero_of_the_shifts": "The blank only adds HfO₂ to HfO₂, which should shift nothing, yet its vacuum step lies 0.26 ± 0.05 V from that of the stack with no layer, for an unknown cause. So the zero of these shifts is unsure by about that much, and those from the blank were mostly more negative than the measured ones.", "threshold_shift_of_all_cells_V": {"mean": -0.355, "standard_error": 0.073, "cells": 128, "mean_from_the_stack_with_no_layer": -0.09}, "r2SCAN": {"vacuum_step_hafnia_less_silica_eV": -0.124, "slab_gap_eV": 4.081, "highest_filled_state_shares": {"O": 0.94, "Si": 0.0, "Hf": 0.05, "Gd": 0.01, "Th": 0.01}, "lowest_empty_state_shares": {"O": 0.47, "Si": 0.36, "Hf": 0.01, "Gd": 0.12, "Th": 0.03}, "threshold_shift_V": -1.425, "largest_force_left_eV_per_angstrom": 0.074, "dopants": {"Gd": {"effective_coordination_number": 5.56, "oxygen_bond_angstrom": 2.288, "share_of_its_oxygens_on_Si": 0.38, "share_of_its_oxygens_on_Hf": 0.58}, "Th": {"effective_coordination_number": 5.4, "oxygen_bond_angstrom": 2.328, "share_of_its_oxygens_on_Si": 0.27, "share_of_its_oxygens_on_Hf": 0.73}}, "Si_O_Si_bridges": 43, "oxygens_on_one_Si": 10, "O_O_bonds": 0}, "structure_from_the_learned_potentials": {"cell_angstrom": [10.5, 10.5, 30.0], "elements": "O O Si O O O O O O O Si O O O Si Si O O Si Si O O Si Si O O Si O Si Si O Si Si Si Si Si O Si Si O Si O Si O O O O O Si O O O O O O Si O O O O O O O Si O O Si O O O O O Hf O O Hf O O O O O Hf Hf Hf O Hf O O O O Hf O O O Hf O O Hf Hf O O O O O O O Hf O O O Hf Hf Hf O O O O O O O O Hf O O O Hf Hf Hf O Hf O Hf O O Hf O O O O Hf Hf Hf O O Gd O O O Th O Gd Gd O O Gd O Gd O O O O O Th Gd O", "tags": "010111010010110100001001011111000111000000000101000011110111110111111000211212212211112222212211112211211212211121122121221121121222211211221221111111111111111111111", "positions_angstrom": [[8.918, 8.432, 8.663], [3.671, 9.729, 10.134], [9.775, 1.052, 7.429], [7.937, 10.298, 10.378], [9.696, 5.408, 16.269], [4.747, 3.39, 14.572], [4.837, 8.443, 8.261], [9.565, 8.039, 15.601], [6.283, 1.078, 8.877], [0.777, 1.049, 6.842], [7.073, 8.073, 12.279], [5.702, 6.305, 5.832], [5.562, 0.722, 11.347], [4.84, 6.563, 10.225], [7.134, 6.383, 6.705], [3.256, 2.79, 14.415], [3.78, 4.45, 5.578], [2.109, 9.531, 5.717], [1.842, 8.138, 6.558], [5.511, 2.351, 8.231], [7.628, 6.313, 15.231], [2.535, 3.349, 7.531], [4.111, 5.93, 6.228], [7.997, 3.872, 10.698], [6.579, 3.515, 8.008], [9.868, 6.071, 13.71], [0.422, 0.951, 10.308], [4.14, 5.117, 12.216], [9.271, 6.528, 15.145], [9.019, 9.112, 10.19], [4.159, 5.885, 7.852], [8.142, 3.76, 7.73], [2.794, 3.078, 9.1], [9.938, 1.869, 13.29], [2.657, 4.358, 11.88], [10.272, 4.782, 12.829], [8.94, 2.442, 7.13], [2.239, 0.499, 6.415], [9.228, 8.556, 7.072], [8.087, 7.658, 6.303], [5.133, 6.892, 8.695], [8.111, 5.044, 6.705], [3.501, 2.99, 6.267], [4.367, 2.756, 9.3], [4.866, 2.257, 6.757], [0.045, 9.78, 10.621], [2.849, 6.98, 5.909], [6.519, 4.568, 10.856], [3.508, 9.333, 8.59], [3.264, 0.193, 7.696], [6.653, 6.576, 8.247], [2.259, 8.384, 8.127], [8.425, 8.019, 11.294], [3.712, 9.689, 12.685], [10.476, 1.666, 11.712], [4.675, 9.838, 11.447], [0.204, 7.961, 6.615], [2.558, 4.198, 10.263], [8.372, 1.789, 13.637], [6.34, 6.501, 12.475], [5.866, 8.727, 11.406], [0.263, 0.886, 14.247], [8.663, 4.085, 9.241], [6.859, 0.973, 10.405], [7.644, 2.312, 10.866], [9.079, 4.47, 11.754], [5.463, 5.66, 11.373], [1.775, 1.79, 9.735], [1.265, 5.126, 12.243], [9.102, 10.183, 6.82], [2.8, 1.732, 5.484], [9.939, 0.973, 9.049], [10.429, 8.015, 24.089], [5.152, 10.372, 20.886], [7.261, 2.234, 19.511], [6.928, 2.767, 24.092], [1.69, 5.269, 20.83], [1.681, 4.06, 24.463], [3.428, 1.292, 22.702], [4.686, 5.86, 16.32], [10.427, 9.266, 22.505], [3.428, 2.766, 24.089], [5.322, 1.245, 19.295], [10.417, 8.88, 20.352], [1.737, 2.734, 20.688], [7.743, 5.104, 17.107], [8.679, 1.621, 24.516], [3.428, 6.543, 22.704], [6.93, 6.542, 22.703], [8.677, 9.31, 24.464], [8.679, 5.43, 22.991], [8.7, 10.489, 20.778], [10.429, 6.544, 22.7], [1.677, 1.619, 24.514], [1.725, 1.269, 19.273], [5.338, 7.923, 19.984], [3.542, 0.028, 18.824], [0.066, 3.952, 20.358], [3.429, 8.016, 24.091], [5.178, 1.62, 24.515], [1.79, 10.405, 20.814], [0.006, 10.32, 18.926], [10.428, 1.293, 22.703], [1.271, 1.338, 17.258], [5.358, 1.737, 17.286], [5.179, 6.87, 24.515], [5.075, 6.922, 18.078], [6.928, 9.265, 22.507], [10.428, 4.017, 22.509], [6.645, 4.042, 15.881], [7.013, 8.971, 20.432], [8.663, 0.912, 18.869], [6.93, 8.015, 24.09], [1.725, 7.865, 20.672], [3.487, 5.276, 18.719], [5.174, 4.061, 24.464], [8.675, 4.062, 24.465], [3.272, 1.215, 14.741], [6.929, 1.293, 22.704], [3.364, 2.6, 18.777], [8.681, 6.869, 24.516], [5.178, 0.18, 22.991], [8.674, 7.913, 20.377], [5.09, 2.704, 20.646], [3.428, 4.016, 22.506], [3.455, 3.962, 20.374], [6.737, 4.016, 20.385], [1.677, 0.18, 22.988], [5.14, 5.199, 20.926], [5.178, 5.43, 22.991], [5.178, 9.31, 24.464], [8.677, 0.181, 22.99], [6.928, 4.015, 22.508], [0.339, 7.807, 18.472], [3.486, 9.045, 20.303], [1.676, 9.31, 24.462], [8.674, 3.016, 17.092], [8.671, 4.722, 20.684], [3.428, 9.264, 22.506], [10.428, 2.766, 24.092], [1.762, 6.545, 19.111], [1.678, 5.43, 22.991], [1.677, 6.87, 24.516], [6.85, 10.257, 18.879], [4.377, 3.792, 17.094], [6.257, 4.659, 18.494], [5.194, 8.486, 16.86], [6.053, 10.49, 15.394], [0.381, 3.3, 16.759], [10.382, 3.433, 13.752], [2.022, 10.202, 13.848], [5.652, 5.416, 14.516], [2.155, 9.36, 15.764], [2.437, 3.578, 15.619], [0.262, 9.457, 16.874], [7.304, 8.564, 13.751], [7.245, 8.716, 15.995], [7.151, 6.972, 17.704], [3.217, 7.847, 18.594], [0.622, 4.776, 18.549], [10.211, 2.329, 19.216], [2.714, 3.066, 12.867], [7.201, 1.759, 15.576], [4.082, 10.306, 16.498], [8.634, 0.128, 16.895]]}, "structure_after_r2SCAN": {"cell_angstrom": [10.5, 10.5, 30.0], "elements": "O O Si O O O O O O O Si O O O Si Si O O Si Si O O Si Si O O Si O Si Si O Si Si Si Si Si O Si Si O Si O Si O O O O O Si O O O O O O Si O O O O O O O Si O O Si O O O O O Hf O O Hf O O O O O Hf Hf Hf O Hf O O O O Hf O O O Hf O O Hf Hf O O O O O O O Hf O O O Hf Hf Hf O O O O O O O O Hf O O O Hf Hf Hf O Hf O Hf O O Hf O O O O Hf Hf Hf O O Gd O O O Th O Gd Gd O O Gd O Gd O O O O O Th Gd O", "tags": "010111010010110100001001011111000111000000000101000011110111110111111000211212212211112222212211112211211212211121122121221121121222211211221221111111111111111111111", "positions_angstrom": [[8.918, 8.432, 8.663], [3.702, 9.73, 10.129], [9.775, 1.052, 7.429], [7.99, 10.296, 10.368], [9.873, 5.354, 16.149], [4.858, 3.291, 14.43], [4.837, 8.443, 8.261], [9.698, 7.997, 15.481], [6.283, 1.078, 8.877], [0.777, 1.049, 6.842], [7.154, 8.042, 12.21], [5.702, 6.305, 5.832], [5.607, 0.677, 11.358], [4.837, 6.554, 10.212], [7.134, 6.383, 6.705], [3.37, 2.69, 14.259], [3.78, 4.45, 5.578], [2.109, 9.531, 5.717], [1.842, 8.138, 6.558], [5.511, 2.351, 8.231], [7.769, 6.233, 15.147], [2.535, 3.349, 7.531], [4.111, 5.93, 6.228], [8.012, 3.855, 10.697], [6.579, 3.515, 8.008], [9.955, 6.095, 13.591], [0.456, 0.943, 10.286], [4.177, 5.113, 12.178], [9.404, 6.48, 15.062], [9.07, 9.11, 10.181], [4.159, 5.885, 7.852], [8.142, 3.76, 7.73], [2.794, 3.078, 9.1], [10.025, 1.865, 13.275], [2.71, 4.354, 11.824], [10.34, 4.774, 12.765], [8.94, 2.442, 7.13], [2.239, 0.499, 6.415], [9.228, 8.556, 7.072], [8.087, 7.658, 6.303], [5.133, 6.892, 8.695], [8.111, 5.044, 6.705], [3.501, 2.99, 6.267], [4.367, 2.756, 9.3], [4.866, 2.257, 6.757], [0.102, 9.772, 10.581], [2.849, 6.98, 5.909], [6.533, 4.546, 10.824], [3.508, 9.333, 8.59], [3.264, 0.193, 7.696], [6.653, 6.576, 8.247], [2.259, 8.384, 8.127], [8.518, 7.989, 11.251], [3.845, 9.495, 12.667], [10.561, 1.634, 11.704], [4.76, 9.766, 11.418], [0.204, 7.961, 6.615], [2.568, 4.233, 10.207], [8.456, 1.794, 13.547], [6.41, 6.5, 12.393], [5.98, 8.694, 11.277], [0.36, 0.927, 14.27], [8.663, 4.085, 9.241], [6.889, 0.952, 10.402], [7.66, 2.297, 10.848], [9.12, 4.438, 11.728], [5.496, 5.652, 11.339], [1.796, 1.788, 9.708], [1.328, 5.126, 12.19], [9.102, 10.183, 6.82], [2.8, 1.732, 5.484], [9.939, 0.973, 9.049], [10.647, 7.862, 23.911], [5.373, 10.234, 20.722], [7.463, 2.096, 19.342], [7.147, 2.615, 23.913], [1.894, 5.123, 20.67], [1.9, 3.908, 24.285], [3.647, 1.139, 22.524], [4.785, 5.8, 16.221], [10.646, 9.114, 22.327], [3.647, 2.613, 23.911], [5.534, 1.092, 19.153], [10.634, 8.73, 20.206], [1.921, 2.595, 20.526], [7.907, 4.999, 16.977], [8.897, 1.469, 24.338], [3.647, 6.39, 22.526], [7.148, 6.389, 22.525], [8.896, 9.158, 24.285], [8.898, 5.277, 22.812], [8.879, 10.346, 20.645], [10.648, 6.392, 22.522], [1.896, 1.467, 24.336], [1.94, 1.135, 19.129], [5.524, 7.796, 19.864], [3.748, -0.101, 18.691], [0.279, 3.815, 20.186], [3.647, 7.863, 23.912], [5.397, 1.467, 24.337], [2.007, 10.264, 20.654], [0.202, 10.21, 18.829], [10.647, 1.141, 22.525], [1.511, 1.186, 17.12], [5.544, 1.617, 17.159], [5.398, 6.717, 24.337], [5.244, 6.803, 17.981], [7.146, 9.113, 22.329], [10.646, 3.864, 22.331], [6.743, 3.968, 15.775], [7.213, 8.819, 20.273], [8.862, 0.769, 18.785], [7.148, 7.862, 23.912], [1.93, 7.72, 20.543], [3.694, 5.164, 18.612], [5.393, 3.908, 24.286], [8.894, 3.909, 24.287], [3.355, 1.107, 14.516], [7.147, 1.14, 22.525], [3.557, 2.468, 18.656], [8.9, 6.717, 24.338], [5.397, 0.027, 22.812], [8.885, 7.794, 20.215], [5.304, 2.565, 20.474], [3.647, 3.863, 22.327], [3.664, 3.821, 20.229], [6.943, 3.871, 20.22], [1.896, 0.028, 22.81], [5.354, 5.043, 20.759], [5.397, 5.278, 22.813], [5.396, 9.157, 24.286], [8.896, 0.028, 22.812], [7.147, 3.862, 22.329], [0.555, 7.692, 18.353], [3.684, 8.908, 20.158], [1.895, 9.158, 24.283], [8.817, 3.027, 16.925], [8.883, 4.561, 20.5], [3.647, 9.112, 22.328], [10.647, 2.613, 23.913], [1.963, 6.414, 18.979], [1.896, 5.278, 22.813], [1.896, 6.717, 24.337], [7.063, 10.102, 18.719], [4.53, 3.679, 16.962], [6.436, 4.527, 18.349], [5.336, 8.39, 16.789], [6.184, 10.411, 15.271], [0.533, 3.156, 16.614], [10.479, 3.436, 13.697], [2.04, 10.085, 13.67], [5.752, 5.365, 14.419], [2.278, 9.216, 15.552], [2.554, 3.464, 15.472], [0.433, 9.385, 16.752], [7.403, 8.526, 13.672], [7.384, 8.649, 15.948], [7.301, 6.86, 17.622], [3.399, 7.725, 18.47], [0.851, 4.642, 18.388], [10.393, 2.22, 19.017], [2.787, 3.016, 12.734], [7.314, 1.689, 15.532], [4.196, 10.193, 16.327], [8.816, 0.111, 16.794]]}, "run_times": ["melt and quench of 2 cells with the learned potential PET-MAD, 64 runs (165 atoms): 2,091 to 6,829 s each on 4 vCPUs (AMD EPYC, Intel Xeon).", "r²SCAN relaxation in VASP, 128 runs (165 atoms): 1,042 to 4,880 s each on 16 vCPUs (AMD EPYC, Intel Xeon).", "HSE06 single point in VASP, 4 runs (165 atoms): 1,781 to 2,546 s each on 16 vCPUs (AMD EPYC)."]}